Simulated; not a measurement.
{"formula": "FrLuHgS3", "space_group": "Cmcm", "property": "spin–orbit splittings at the band edges", "method": {"name": "r²SCAN with spin–orbit coupling", "program": "dft", "known_error": "In our tests on 11 semiconductors with no atom heavier than tellurium, r²SCAN's split-off energies were typically 5% under the measured ones (in Carrier and Wei, arXiv:cond-mat/0403409), while its gaps are usually too narrow, and its spin splittings have had only one test against measurement (Sakano et al., arXiv:1205.3005)."}, "notes": ["The bands, and so the gap, were made self-consistent with spin–orbit coupling, with no atom moved.", "The crystal has an inversion, which with time reversal keeps every level twofold, so no band's spins are split.", "The remaining notes are on the crystal's structure and ground state.", "Nearly all the compounds of Fr from which the hull is built are copies of like elements' compounds, so a missing competing phase is likelier than usual.", "The gap in r²SCAN+rVV10 is typically 20 to 30% too narrow, by our tests."], "structure": {"cell": {"a": 4.044, "b": 15.748, "c": 10.547}, "sites": [["Fr", "4c", 0, 0.2641, 0.25], ["Lu", "4a", 0, 0, 0], ["Hg", "4c", 0, 0.5574, 0.25], ["S", "4c", 0, 0.9497, 0.25], ["S", "8f", 0, 0.3856, 0.5339]], "relaxed_in": "r²SCAN+rVV10", "starting_structure": "a guess, made by putting other elements into a structure that a learned potential had relaxed, and scaling its cell"}, "values": {"r²SCAN_gap_without_the_coupling_eV": 2.35, "r²SCAN_gap_with_the_coupling_eV": 2.33, "valence_top_at": "Γ", "conduction_bottom_at": "Γ", "valence_spin_splitting_meV": 0, "valence_spin_splitting_coefficient_α_eV_Å": 0, "conduction_spin_splitting_meV": 0, "conduction_spin_splitting_coefficient_α_eV_Å": 0}, "ground_state": {"method": "r²SCAN+rVV10", "program": "dft", "energy_above_hull_meV_per_atom": 19, "magnetic_order": "none"}, "notes_on_the_results": {"notes": ["Without the coupling, the valence edge at Γ has three levels within 171 meV. With it, the second pair of levels there lies 107 meV lower than the first, and the third 194 meV lower. The closest fit to one threefold level has a split-off energy of 79 meV. That doesn't count as a value, since unrelated levels can fit an energy so far under their spread by chance.", "Without the coupling, the conduction edge isn't a threefold level that lies clear of the other bands, so it gets no split-off energy."]}, "run_times": {"this_property": ["r²SCAN single point, 2 runs (12 atoms): 29 s (48 k-points) and 41 s (120 k-points) on 4 vCPUs (Intel Xeon).", "r²SCAN single point with band energies (12 atoms, 48 k-points, bands at 52 k-points): 17 s on 16 vCPUs (Intel Xeon).", "r²SCAN single point with band energies (12 atoms, 48 k-points, bands at 4 k-points): 27 s on 4 vCPUs (Intel Xeon).", "r²SCAN+SOC single point with band energies (12 atoms, 48 k-points, with a search for the band edges over many further k-points): 4.9 min on 16 vCPUs (Intel Xeon).", "Together these used 89 vCPU-minutes."]}}